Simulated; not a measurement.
{"material": "amorphous SiO₂/largely crystalline HfO₂ with an oxide layer of 50% Al and 50% Tc", "family": "dipole layers between amorphous silica and largely crystalline hafnia", "design": {"dopant": "Tc", "codopant": "Al", "share": 50}, "added_cations_1e14_per_cm2": {"Al": 3.63, "Tc": 3.63}, "method": "Learned potentials made this structure. NEP89 quenched the two films, and PET-MAD relaxed them, and then, with every mass set to 25 u, melted the middle of the stack at 5000 K, held it at 3200 K for 4.5 ps, cooled it to 1400 K in 9 ps and then to 100 K, and relaxed it. r²SCAN at 500 eV (PAW, Γ point, dipole correction) then relaxed it for up to 12 steps, towards 0.12 eV/Å. Atoms tagged 0 stayed where the potentials put them, and those tagged 2 moved as one body. The undoped stacks' and crystalline oxides' values were calculated beforehand in the DFT code, with the same PAW files. A threshold shift is the vacuum step of a blank, which is the same stack with a layer of HfO₂, less this stack's. In trials with Tc alone, no chain of bonds joined the silica to the hafnia in 8 of 11 cells. The shift of such a cell is that of two separate faces with the oxide between them, and not of a bonded gate stack.", "check_against_measurements": "This method missed its check: for six elements, differences between mean shifts were 0.32 V off, where 0.25 was allowed and predicting no change gives 0.44. That supports a large change's direction, and not its size. The other quantities are unchecked. Measured with Al alone, in other stacks: +40 mV for each 10¹⁴/cm² (Suarez-Segovia et al., IEEE Electron Device Letters), and +0.12 V for 0.56 nm of its oxide (Zheng et al., IEEE Transactions on Electron Devices, 2022). No measured shift was compared for Tc.", "limits": "There is no silicon channel, gate metal or fixed charge, and the layer was put at the interface by hand. The potentials have no explicit long-range electrostatics. PET-MAD's energies favour large dipoles more than r²SCAN's do, so it probably exaggerates differences between layers. The slab's free faces can set its gap. The melt's height is fixed by an assumed volume for each oxide, which the added thickness mostly repeats.", "note": "This is one small glass. Its step scatters from glass to glass by 0.6 to 1.2 V, depending on the layer, so only the mean of many is a prediction. A state's shares are as the DFT code divides it among the atoms, and another division would give other shares.", "zero_of_the_shifts": "The blank only adds HfO₂ to HfO₂, which should shift nothing, yet its vacuum step lies 0.26 ± 0.05 V from that of the stack with no layer, for an unknown cause. So the zero of these shifts is unsure by about that much, and those from the blank were mostly more negative than the measured ones.", "r2SCAN": {"vacuum_step_hafnia_less_silica_eV": -0.984, "slab_gap_eV": 1.251, "highest_filled_state_shares": {"Si": 0.0, "O": 0.95, "Hf": 0.05, "Tc": 0.0, "Al": 0.0}, "lowest_empty_state_shares": {"Si": 0.0, "O": 0.5, "Hf": 0.01, "Tc": 0.48, "Al": 0.01}, "threshold_shift_V": -0.642, "largest_force_left_eV_per_angstrom": 0.206, "dopants": {"Al": {"effective_coordination_number": 4.27, "oxygen_bond_angstrom": 1.815, "share_of_its_oxygens_on_Si": 0.31, "share_of_its_oxygens_on_Hf": 0.44}, "Tc": {"effective_coordination_number": 3.9, "oxygen_bond_angstrom": 1.715, "share_of_its_oxygens_on_Si": 0.06, "share_of_its_oxygens_on_Hf": 0.25}}, "Si_O_Si_bridges": 45, "oxygens_on_one_Si": 6, "O_O_bonds": 0}, "structure_from_the_learned_potentials": {"cell_angstrom": [10.5, 10.5, 31.0], "elements": "Si Si O O Si O O Si O Si Si Si O O O O Si Si O O O O Si O O O O O Si O Si O O O O O Si O Si O Si O O O O O O O O O Si O Si Si Si Si O Si O O O O O Si Si O O O O O O Si O O O O O O Hf O O O O O Hf O O Hf O Hf O O Hf O O O Hf Hf O Hf Hf O O Hf O O O O Hf Hf O Hf Hf Hf O O O O Hf O O O O O O O Hf O Hf Hf O O Hf O O O O Hf Hf Hf O Hf O O Tc O O O O O O O Tc O O O O O O Tc Al O Al O O Al O O O Tc O Al", "tags": "1001111011100101110100101010010110101001110001111110100011100001001110101122122121122222211111211212222112122221212111122211111121222121212111221111111111111111111111111111", "positions_angstrom": [[6.66, 4.641, 12.535], [10.06, 7.42, 6.578], [2.42, 7.739, 7.717], [3.833, 8.041, 9.956], [1.529, 9.893, 14.136], [0.662, 3.512, 9.753], [5.798, 6.082, 9.869], [6.4, 3.985, 7.125], [6.142, 10.461, 11.109], [3.216, 0.771, 12.188], [8.866, 1.527, 11.882], [7.18, 6.887, 6.272], [9.618, 8.591, 7.63], [4.478, 1.746, 12.539], [2.889, 2.609, 8.641], [0.665, 9.565, 10.308], [0.569, 3.802, 11.354], [7.13, 5.077, 9.746], [6.654, 5.325, 6.182], [10.301, 5.21, 11.709], [2.307, 5.9, 5.921], [6.117, 7.909, 5.542], [3.647, 4.569, 11.684], [0.992, 3.598, 7.115], [4.186, 3.985, 10.278], [8.722, 7.001, 5.713], [9.515, 7.798, 11.599], [6.251, 1.048, 8.689], [8.091, 9.01, 7.995], [5.01, 4.578, 12.661], [3.432, 8.661, 8.567], [2.33, 1.041, 10.82], [3.802, 9.759, 11.98], [0.709, 1.144, 8.562], [6.966, 4.04, 11.037], [4.889, 4.062, 7.694], [9.048, 6.246, 11.519], [2.571, 5.163, 8.396], [4.986, 8.916, 6.167], [0.83, 9.028, 12.95], [1.618, 0.197, 9.599], [9.398, 10.494, 12.074], [0.806, 8.001, 5.674], [0.138, 6.085, 7.339], [6.625, 2.439, 6.544], [5.899, 10.008, 13.56], [8.207, 1.514, 10.378], [7.783, 5.866, 12.568], [7.04, 9.681, 15.998], [8.437, 5.983, 10.033], [4.748, 6.999, 10.755], [2.778, 10.134, 8.56], [10.338, 9.217, 11.702], [1.266, 2.675, 8.45], [3.678, 4.028, 8.761], [6.469, 0.862, 7.064], [3.552, 6.169, 11.479], [5.376, 9.439, 12.151], [10.112, 2.605, 11.981], [7.447, 4.266, 8.324], [7.717, 10.283, 7.008], [4.834, 8.659, 7.773], [3.55, 8.438, 5.48], [7.115, 0.418, 9.915], [1.484, 5.181, 7.17], [7.299, 7.582, 7.758], [2.136, 3.958, 11.974], [7.871, 9.536, 9.487], [2.198, 0.72, 13.448], [5.354, 0.035, 6.139], [5.636, 7.876, 11.806], [2.321, 7.546, 6.102], [1.61, 8.999, 17.558], [7.172, 7.922, 17.952], [3.696, 4.43, 25.469], [6.141, 7.924, 25.517], [7.843, 0.983, 21.774], [6.46, 6.172, 23.704], [7.577, 0.924, 23.984], [8.005, 6.074, 20.012], [3.74, 6.169, 23.508], [2.562, 7.839, 21.829], [2.543, 9.832, 19.996], [8.994, 9.672, 23.508], [7.578, 4.423, 23.99], [8.948, 7.924, 25.465], [3.694, 0.925, 25.46], [2.329, 7.921, 23.986], [6.136, 0.92, 25.509], [1.252, 4.227, 20.124], [5.096, 7.935, 21.078], [10.181, 3.52, 16.201], [9.243, 9.817, 21.307], [7.787, 2.759, 19.857], [8.942, 0.926, 25.461], [3.364, 4.594, 19.777], [3.87, 5.73, 18.127], [10.242, 6.172, 25.093], [10.364, 8.102, 21.362], [2.329, 4.423, 23.991], [4.994, 9.67, 25.088], [6.459, 2.674, 23.702], [1.214, 9.673, 23.706], [6.589, 4.41, 20.305], [2.243, 2.304, 20.068], [6.14, 4.419, 25.52], [3.001, 7.051, 19.393], [8.988, 2.677, 23.508], [4.991, 6.171, 25.096], [2.326, 0.924, 23.989], [3.739, 2.68, 23.51], [9.476, 6.216, 21.426], [7.581, 7.922, 23.99], [3.799, 2.78, 21.271], [1.21, 6.172, 23.699], [10.423, 1.038, 21.6], [5.153, 4.656, 21.67], [7.874, 7.916, 21.822], [9.264, 2.744, 21.32], [8.946, 4.43, 25.466], [3.742, 9.67, 23.504], [1.209, 2.673, 23.699], [2.641, 0.864, 21.955], [3.698, 7.087, 16.77], [2.513, 4.434, 21.91], [10.402, 4.41, 21.735], [1.252, 8.182, 19.741], [7.612, 9.681, 19.905], [10.241, 9.672, 25.095], [3.768, 6.133, 21.243], [0.891, 7.92, 25.516], [0.885, 0.924, 25.518], [4.991, 2.673, 25.095], [5.342, 2.759, 19.934], [0.889, 4.42, 25.516], [7.85, 4.366, 21.886], [3.698, 7.923, 25.458], [3.82, 9.574, 21.466], [10.24, 2.673, 25.093], [6.826, 7.736, 20.095], [1.836, 4.396, 17.817], [6.663, 1.096, 20.07], [6.465, 9.671, 23.696], [8.988, 6.174, 23.508], [8.745, 8.38, 17.327], [7.591, 4.205, 16.879], [0.52, 10.41, 15.284], [9.045, 7.683, 15.841], [6.229, 0.91, 17.908], [9.869, 7.696, 18.419], [5.558, 5.991, 19.257], [7.627, 1.83, 12.89], [6.453, 4.721, 15.759], [2.22, 3.031, 15.459], [4.899, 4.46, 16.531], [9.296, 10.059, 17.344], [0.591, 6.152, 20.031], [5.102, 0.569, 21.136], [0.138, 10.02, 19.732], [5.809, 0.261, 16.355], [6.019, 1.258, 13.291], [2.613, 8.924, 14.819], [2.948, 8.585, 16.451], [6.871, 4.036, 14.113], [10.314, 3.026, 19.61], [1.403, 0.753, 20.53], [4.302, 9.935, 16.624], [6.598, 6.371, 15.6], [1.12, 1.467, 17.5], [1.191, 3.095, 16.773], [5.784, 1.577, 15.188], [0.576, 10.328, 17.001]]}, "structure_after_r2SCAN": {"cell_angstrom": [10.5, 10.5, 31.0], "elements": "Si Si O O Si O O Si O Si Si Si O O O O Si Si O O O O Si O O O O O Si O Si O O O O O Si O Si O Si O O O O O O O O O Si O Si Si Si Si O Si O O O O O Si Si O O O O O O Si O O O O O O Hf O O O O O Hf O O Hf O Hf O O Hf O O O Hf Hf O Hf Hf O O Hf O O O O Hf Hf O Hf Hf Hf O O O O Hf O O O O O O O Hf O Hf Hf O O Hf O O O O Hf Hf Hf O Hf O O Tc O O O O O O O Tc O O O O O O Tc Al O Al O O Al O O O Tc O Al", "tags": "1001111011100101110100101010010110101001110001111110100011100001001110101122122121122222211111211212222112122221212111122211111121222121212111221111111111111111111111111111", "positions_angstrom": [[6.783, 4.665, 12.437], [10.06, 7.42, 6.578], [2.42, 7.739, 7.717], [3.822, 7.967, 9.928], [1.816, 9.816, 14.089], [0.698, 3.53, 9.75], [5.863, 6.086, 9.864], [6.4, 3.985, 7.125], [6.253, 10.561, 11.171], [3.276, 0.82, 12.083], [8.977, 1.516, 11.824], [7.18, 6.887, 6.272], [9.618, 8.591, 7.63], [4.534, 1.802, 12.408], [2.889, 2.609, 8.641], [0.745, 9.552, 10.316], [0.645, 3.811, 11.35], [7.205, 5.111, 9.711], [6.654, 5.325, 6.182], [10.358, 5.215, 11.683], [2.307, 5.9, 5.921], [6.117, 7.909, 5.542], [3.747, 4.545, 11.705], [0.992, 3.598, 7.115], [4.227, 3.999, 10.264], [8.722, 7.001, 5.713], [9.616, 7.81, 11.572], [6.251, 1.048, 8.689], [8.091, 9.01, 7.995], [5.158, 4.522, 12.647], [3.432, 8.661, 8.567], [2.326, 1.104, 10.774], [3.872, 9.822, 11.797], [0.709, 1.144, 8.562], [7.092, 4.039, 10.969], [4.889, 4.062, 7.694], [9.135, 6.276, 11.45], [2.571, 5.163, 8.396], [4.986, 8.916, 6.167], [0.919, 9.022, 12.978], [1.63, 0.21, 9.586], [9.499, 10.492, 12.056], [0.806, 8.001, 5.674], [0.138, 6.085, 7.339], [6.625, 2.439, 6.544], [5.872, 10.035, 13.526], [8.326, 1.498, 10.309], [7.827, 5.949, 12.453], [7.633, 9.722, 15.428], [8.527, 6.011, 9.961], [4.799, 6.996, 10.735], [2.778, 10.134, 8.56], [10.446, 9.215, 11.722], [1.266, 2.675, 8.45], [3.678, 4.028, 8.761], [6.469, 0.862, 7.064], [3.68, 6.152, 11.551], [5.41, 9.461, 12.095], [10.203, 2.602, 11.962], [7.447, 4.266, 8.324], [7.717, 10.283, 7.008], [4.834, 8.659, 7.773], [3.55, 8.438, 5.48], [7.172, 0.448, 9.895], [1.484, 5.181, 7.17], [7.299, 7.582, 7.758], [2.211, 3.967, 11.975], [7.85, 9.525, 9.487], [2.32, 0.704, 13.371], [5.354, 0.035, 6.139], [5.7, 7.924, 11.728], [2.321, 7.546, 6.102], [2.324, 8.775, 17.292], [7.712, 7.971, 17.555], [4.569, 4.42, 25.054], [7.014, 7.914, 25.102], [8.703, 0.978, 21.333], [7.334, 6.162, 23.29], [8.451, 0.914, 23.57], [8.826, 6.056, 19.617], [4.613, 6.159, 23.094], [3.406, 7.805, 21.428], [3.323, 9.82, 19.642], [9.868, 9.662, 23.093], [8.451, 4.413, 23.576], [9.822, 7.914, 25.051], [4.568, 0.915, 25.045], [3.202, 7.911, 23.572], [7.009, 0.909, 25.095], [2.066, 4.209, 19.706], [5.948, 7.873, 20.741], [11.012, 3.225, 15.825], [10.058, 9.795, 20.887], [8.619, 2.736, 19.403], [9.816, 0.916, 25.046], [4.179, 4.585, 19.381], [4.65, 5.711, 17.774], [11.116, 6.162, 24.679], [11.215, 8.146, 20.872], [3.202, 4.413, 23.576], [5.867, 9.66, 24.674], [7.333, 2.664, 23.288], [2.088, 9.662, 23.292], [7.42, 4.371, 19.909], [3.087, 2.322, 19.667], [7.013, 4.409, 25.106], [3.903, 7.09, 19.021], [9.861, 2.667, 23.094], [5.865, 6.16, 24.682], [3.199, 0.914, 23.574], [4.612, 2.67, 23.095], [10.319, 6.226, 21.001], [8.454, 7.912, 23.576], [4.615, 2.812, 20.897], [2.083, 6.161, 23.285], [11.292, 0.954, 21.133], [5.982, 4.618, 21.271], [8.756, 7.903, 21.412], [10.09, 2.712, 20.891], [9.82, 4.42, 25.052], [4.615, 9.66, 23.089], [2.082, 2.662, 23.284], [3.553, 0.886, 21.529], [4.237, 6.846, 16.27], [3.338, 4.431, 21.501], [11.22, 4.403, 21.291], [2.132, 8.126, 19.31], [8.481, 9.631, 19.5], [11.115, 9.661, 24.681], [4.632, 6.125, 20.866], [1.764, 7.91, 25.102], [1.758, 0.914, 25.103], [5.864, 2.662, 24.681], [6.175, 2.683, 19.612], [1.763, 4.41, 25.102], [8.69, 4.325, 21.462], [4.572, 7.913, 25.044], [4.662, 9.533, 21.07], [11.113, 2.663, 24.679], [7.638, 7.707, 19.708], [2.598, 4.312, 17.44], [7.51, 1.043, 19.606], [7.338, 9.661, 23.282], [9.862, 6.164, 23.093], [9.317, 8.364, 16.927], [8.515, 4.45, 16.468], [1.063, 10.266, 15.422], [9.564, 7.74, 15.394], [6.806, 0.687, 17.527], [10.443, 7.618, 17.964], [6.377, 5.96, 18.888], [7.725, 1.801, 12.805], [7.151, 4.793, 15.556], [3.108, 2.889, 15.164], [5.751, 4.294, 16.469], [9.764, 10.04, 17.062], [1.423, 6.149, 19.581], [6.041, 0.345, 20.648], [0.952, 10.078, 19.059], [6.322, 0.11, 15.962], [6.093, 1.268, 13.088], [3.036, 8.832, 14.468], [3.514, 8.374, 16.036], [7.238, 4.015, 13.931], [11.16, 2.955, 19.202], [2.282, 0.771, 20.105], [4.926, 9.63, 16.28], [7.049, 6.436, 15.328], [2.076, 1.361, 17.26], [2.036, 2.934, 16.443], [6.05, 1.551, 15.0], [1.206, 10.222, 17.181]]}, "run_times": ["melt and quench of 2 cells with the learned potential PET-MAD, 64 runs (172 atoms): 3,551 to 6,414 s each on 4 vCPUs (AMD EPYC, Intel Xeon).", "r²SCAN relaxation, 128 runs (172 atoms): 168 to 1,793 s each on 16 vCPUs (AMD EPYC, Intel Xeon).", "HSE06 single point, 2 runs (172 atoms): 1,101 to 1,253 s each on 16 vCPUs (AMD EPYC, Intel Xeon)."]}